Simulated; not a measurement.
{"formula": "YMgZnGa", "space_group": "F-43m", "property": "optical response and colour of a metal", "method": {"name": "r²SCAN", "program": "dft", "known_error": "In our tests on 21 metals, its reflectance near 633 nm missed the measured one by 4 percentage points in the median, but by 19 to 28 in copper, TiN and AuAl₂, and in an earlier test by 38 in VN."}, "notes": ["The spectrum is that of independent particles, without local fields or spin–orbit coupling. The free electrons' damping isn't calculated, but taken as 0.1 eV. The transitions between bands are smeared by 0.1 eV, and their lifetimes, which would smooth peaks and dips, are left out.", "A reflectance is a flat surface's at normal incidence, and the colour is that of its mirror reflection in daylight. They and ε are means over polarisations. The film is free-standing and has that mean ε, and the sunlight is AM1.5G. The sphere is far smaller than the wavelength, and a value for a range is a mean over photon energy. The dip is the lowest clear local minimum from 390 to 750 nm, and its place is only rough.", "The lowest plasmon is taken as the first energy at which ε₁ rises through zero with an ε₂ under 2, or under 5 if that zero is sharp. The strongest peak of energy loss can lie far higher. Over 8 eV ε₁ often grazes zero, so the plasmon can be many eV wide, and another zero could have counted. Its energy hasn't been tested against measurement."], "structure": {"cell": {"a": 6.835}, "sites": [["Y", "4a", 0, 0, 0], ["Mg", "4b", 0.5, 0.5, 0.5], ["Zn", "4c", 0.25, 0.25, 0.25], ["Ga", "4d", 0.75, 0.75, 0.75]], "relaxed_in": "r²SCAN", "starting_structure": "a calculated one from the Alexandria database"}, "values": {"unscreened_plasma_energy_of_free_electrons_eV": 4.44, "lowest_plasmon_eV": 13.1, "interband_onset_eV": null, "reflectance_percent": {"450 nm": 61, "550 nm": 59, "633 nm": 53, "650 nm": 51}, "permittivity_at_633_nm": {"ε1": 7.2, "ε2": 25}, "dip_in_reflectance": {"wavelength_nm": 710, "reflectance_percent": 43}, "interband_ε2": {"0.5 eV": 68, "0.75 eV": 90, "1 eV": 58, "1.25 eV": 22, "1.5 eV": 13, "2 eV": 26, "3 eV": 19, "5 eV": 4.7}, "colour_CIELAB": {"L*": 81, "a*": -3, "b*": -3, "C*": 4}, "sunlight_absorbed_by_an_opaque_piece_percent": 35, "daylight_through_a_10_nm_film_percent": 16, "absorption_of_a_small_sphere_in_water_um2_per_um3": {"400 to 700 nm": 11, "700 to 1350 nm": 6.2}, "mean_interband_ε2_from_800_to_2500_nm": 53}, "ground_state": {"method": "r²SCAN", "program": "dft", "energy_above_hull_meV_per_atom": 93, "magnetic_order": "none"}, "notes_on_the_results": {"notes": ["The mean ε₁ first rises through zero at 0.45 eV, but with an ε₂ of 72 that is too damped to count as a plasmon. The lowest zero that is sharp, or has little loss, is the plasmon at 13.10 eV.", "Up to 8 eV, the mean ε₂ of the transitions between bands has local peaks of 100 at 0.7 eV and 28 at 2.2 eV. It is already over 1 at 0.3 eV, the lowest energy that is looked at, so no onset is given. A clear window, in which it stays under 1 just above the plasmon, is looked for only where the plasmon lies under 5 eV.", "Between 0.5 and 5 eV, a small sphere of it in water absorbs with its most prominent peak at 1.63 eV, where its cross-section for each volume is 14 μm² per μm³ and ε is −2.3 + 12i. By 5 eV that cross-section has risen further, to 100. The sphere's plasmon needs ε₁ near −3.5 and a small ε₂."]}, "run_times": {"this_property": ["r²SCAN single point with independent-particle optics (4 atoms, 9×9×9 k-mesh, 53 bands, k·p interpolation between the k-points): 26 s on 4 vCPUs (AMD EPYC)."]}}